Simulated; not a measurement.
{"formula": "ScRu3C", "space_group": "Pm-3m", "property": "electric field gradients and quadrupole couplings", "method": {"name": "r²SCAN", "program": "dft", "known_error": "In our tests on 74 crystals, 83 quadrupole couplings of various elements lay typically 10% from the measured ones, and within 25% four times in five, though small ones can be far off."}, "notes": ["The gradients are for atoms at rest. Vzz is the tensor's principal value of largest size. A coupling is the size of eQVzz/h, for the isotope's tabulated quadrupole moment Q (Stone, IAEA, INDC(NDS)-0833, 2021)."], "structure": {"cell": {"a": 4.056}, "sites": [["Sc", "1a", 0, 0, 0], ["Ru", "3c", 0, 0.5, 0.5], ["C", "1b", 0.5, 0.5, 0.5]], "relaxed_in": "r²SCAN", "starting_structure": "a calculated one from the Materials Project"}, "values": {"sites": {"Sc": {"Vzz_1e21_V_per_m2": 0.0}, "Ru": {"Vzz_1e21_V_per_m2": -7.55, "asymmetry": 0.0, "Vzz_axis": "along ⟨100⟩ (towards a neighbouring C)", "isotope": "101Ru", "quadrupole_coupling_size_MHz": 84.0, "highest_NQR_line_MHz": 25.2}, "C": {"Vzz_1e21_V_per_m2": 0.0}}}, "ground_state": {"method": "r²SCAN", "program": "dft", "energy_above_hull_meV_per_atom": 0, "magnetic_order": "none"}, "notes_on_the_results": {"notes": ["By Löwdin's projections, Ru's d orbitals hold 7.27 electrons, and dxy + dx²−y² − (dxz + dyz)/2 − dz² is +0.44, with z along the axis of Vzz. These counts move charge from anions to cations, so they compare only between sites with like neighbours, and to about 0.03 electron. A positive imbalance makes Vzz more positive, but uneven p orbitals, which aren't counted, often outweigh it."]}, "run_times": {"this_property": ["r²SCAN single point with electric field gradients, 2 runs (5 atoms): 4 s (2,916 k-points) and 9 s (5,488 k-points) on 4 vCPUs (AMD EPYC).", "r²SCAN single point (5 atoms, 1,372 k-points): 5 s on 4 vCPUs (AMD EPYC).", "Together these used 72 vCPU-seconds."]}}